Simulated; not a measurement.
{"property": "binding energies and charge levels of a defect pair", "host": "In₀.₅Ga₀.₅As, with In and Ga in alternate (001) planes (the real alloy is mostly random)", "formula": "InGaAs2", "space_group": "P-4m2", "defect": "Be on a site of Ga next to Si on a site of In", "symbol": "Be_Ga–Si_In", "method": "The defects' values and the gaps are calculated by DFT, and not measured. The main ones are the hybrid HSE06's, with r²SCAN's beside them where those were obtained. The program is the DFT code, a plane-wave PAW code, at 420 eV, with one mean-value k-point in each supercell. In every functional the cell is held at r²SCAN's lattice, and the host's sites and the distances between them are r²SCAN's. At each charge r²SCAN relaxed many starts in the small cell (sites, bonds made or broken, spins and random moves), and the best of those in the main cell. HSE06 then relaxed the best few at the charges that might be stable, with further starts where a carrier might settle on one atom. In the main cell the lowest states' energies add r²SCAN's change from that k-point to a 2×2×2 mesh. Charged cells have Kumagai and Oba's correction (Phys. Rev. B 89, 195205), by our own code, with the static permittivity. Band edges are the perfect crystal's in the same functional, a hybrid's from a coarse mesh plus r²SCAN's change to a fine one, and they aren't shifted to the measured gap. As a check of the size, r²SCAN's lowest structures were relaxed again in the large cell. There is no spin–orbit coupling, dispersion term or vibrational energy. Each run's spin is collinear and fixed. Open shells with no net spin were tried only on dangling bonds in a covalent crystal, or where some moments had turned over by themselves. Holes on separate anions were mostly tried only with parallel spins, so their net spin is undecided.", "known_error": "Against 60 measured levels of pairs, most of them in Si and none a deep one in an oxide, this method's HSE06 missed by 0.09 eV on average and by at most 0.42, so close levels or spins may be in the wrong order, and 14 of the 60 came out metastable or at or beyond a band's edge. Against 18 measured binding energies HSE06 missed by 0.21 eV on average and by at most 0.74, nearly always binding too strongly. Other functionals' values weren't checked against measurements. Levels in wide-gap oxides and nitrides are probably less sure, since they move with the share of exact exchange. The large cell moved about 95% of r²SCAN's levels and bindings by 0.09 eV or less, though it tends to move a layered host's further. Searching 61 defects again, with three times the random moves, found a lower state in HSE06 for 5 of them, by 0.2 to 0.5 eV, and at 7 of 183 stable charges.", "definitions": "The two parts are nearest neighbours of their kinds of site, and an interstitial lies beside its partner or on an atom beside it. A binding energy is the separate parts' energy less the pair's, so it's positive where they attract. At a fixed charge the parts share it in the cheapest way that their counted states allow, which may leave a hole (h⁺) or an electron (e⁻) to the crystal. At a given Fermi level each has its own stable charge, and electrons come and go at that level. A neutral defect is the lowest of its neutral state and its charged ones with their carriers given to the crystal, at the band's edge or self-trapped. Each charge has the lowest sites, shape and spin that were found for it, so a level may join states on unlike sites. Levels are thermodynamic. Stable charges, structures and unlabelled values are HSE06's. A level at or just beyond an edge is of a localised state, and may lie inside the real gap, above all where HSE06's is too narrow. Another functional's values are for the same charges, from its own valence band, and may lie outside its own gap. They're left out where no such state was obtained in it, or its lowest isn't counted. A state isn't counted if a carrier has over 30% of its weight spread on the far half of the atoms, so shallow, hydrogen-like levels are missing, and such a donor or acceptor shows as charged across the gap. Nor is one in which the host breaks down at an extreme charge, by joining its anions with more holes than the parts bring or by further atoms leaving their sites, though most that have a milder charge's shape do count, as do most pairs with v_O at +2. Such states weren't searched in full. A state's energy is its cell's less the perfect cell's, with its electrons exchanged at the valence band's top and no reservoir for its atoms. Its nearest atoms are in Å from its middle. An atom's moment is the spin in its share of the cell, which can be a neighbour's dangling bond's. A small v is a vacancy.", "notes_with_values_in_HSE06_unless_they_name_another_method": [], "band_gap_eV": {"HSE06": 0.63, "r2SCAN": 0.29}, "binding_energies": {"at_fixed_charge": [{"reaction": "Be_Ga(-1) + Si_In(+1) → Be_Ga–Si_In(0)", "binding_eV": {"HSE06": 0.24, "r2SCAN": 0.23, "r2SCAN_in_the_large_cell": 0.23}}], "by_fermi_level_in_HSE06": [{"fermi_level": "the valence band's top", "reaction": "Be_Ga(-1) + Si_In(+1) → Be_Ga–Si_In(0)", "binding_eV": {"HSE06": 0.24}}, {"fermi_level": "mid-gap", "reaction": "Be_Ga(-1) + Si_In(+1) → Be_Ga–Si_In(0)", "binding_eV": {"HSE06": 0.24}}, {"fermi_level": "the conduction band's bottom", "reaction": "Be_Ga(-1) + Si_In(+1) → Be_Ga–Si_In(0)", "binding_eV": {"HSE06": 0.24}}], "between_neutral_defects_in_HSE06": {"binding_eV": {"HSE06": 0.87}, "with_their_carriers_in_the_crystal": ["Be_Ga(-1)", "Si_In(+1)"]}}, "stable_charges_in_HSE06": [0], "charge_transition_levels": [], "parts_alone": {"Be_Ga": {"stable_charges_in_HSE06": [-1], "charge_transition_levels": []}, "Si_In": {"stable_charges_in_HSE06": [1], "charge_transition_levels": []}}, "states": [{"method": "HSE06, with r²SCAN's change to the finer mesh in its energy", "charge": 0, "stable_for_fermi_levels_eV": [0.0, 0.63], "net_spin_μB": 0, "structure": "One Be lies on a 4-fold site of Ga, with 4 As at 2.29 to 2.40 Å. One Si lies on a 4-fold site of In, with 4 As at 2.41 to 2.42 Å. Those two atoms are 4.07 Å apart.", "energy_eV": {"HSE06": 8657.015}, "of_which_Kumagai_Oba_correction_eV": 0, "nearest_atoms": ["Be 1.04 0.99 1.44", "Si -1.04 -0.99 -1.44", "As 1.03 -0.88 2.76", "As 2.98 1.06 0.22", "As 1.01 2.95 2.72", "As -0.93 0.89 0.06", "As -1.04 -2.93 -0.01", "As 0.88 -1.02 -2.91", "As -2.96 -1.02 -2.91"]}], "search": {"charges_tried": [-2, -1, 0, 1, 2], "r2SCAN_relaxations_in_the_small_cell": 234, "r2SCAN_relaxations_in_the_main_cell": 13, "HSE06_relaxations": 1}, "host_crystal": {"lattice": "relaxed in r²SCAN", "primitive_cell_Å": ["4.1527 0.0000 0.0000", "0.0000 4.1527 0.0000", "0.0000 0.0000 5.9236"], "atoms_Å": ["In 0.0000 0.0000 0.0000", "Ga 2.0764 2.0764 2.9618", "As 0.0000 2.0764 1.5987", "As 2.0764 0.0000 4.3249"], "static_permittivity_in_r2SCAN_xx_yy_zz": [13.7, 13.7, 13.3], "supercells": {"small": {"atoms": 64, "nearest_image_Å": 11.7}, "main": {"atoms": 216, "nearest_image_Å": 17.6, "matrix": [[3, -3, 0], [3, 3, 0], [0, 0, 3]], "k_point": [0.23, -0.23, -0.25]}, "large": {"atoms": 408, "nearest_image_Å": 24.2}}}, "run_times": ["search of many r²SCAN relaxations, four at a time, in the small cell, 9 runs (64 atoms): 1,491 to 2,358 s each on 16 vCPUs (AMD EPYC, Intel Xeon).", "r²SCAN relaxation, in the main cell, 14 runs: 7 to 21 s each on one H100.", "HSE06 band edges, in the primitive cell (4 atoms): 13 s on 32 vCPUs (AMD EPYC).", "r²SCAN band edges, in the primitive cell, 2 runs (4 atoms): 5 to 14 s each on 32 vCPUs (AMD EPYC).", "HSE06 relaxation, in the main cell, 2 runs: 20 s each on one H100.", "r²SCAN single point, in the main cell on 2×2×2 k-points, 6 runs: 12 to 13 s each on one H100.", "r²SCAN single point, in the main cell: 6 s on one H100.", "r²SCAN relaxation, in the large cell, 2 runs: 15 to 17 s each on one H100."]}